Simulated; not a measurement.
{"formula": "BaAgAuGeS4", "space_group": "C2", "property": "electronic permittivity and Born charges", "method": {"name": "HSE06 perturbation theory, with the ions held, on the structure from r²SCAN+rVV10", "program": "dft", "known_error": "In our tests of HSE06 on 19 crystals without moments, the electronic permittivity was typically 2% from the measured one, and at worst 35% too low."}, "notes": ["The indices and the reflectance, at normal incidence, hold well below the gap and above the vibrations, and the polarisability is by Clausius and Mossotti's relation. A single permittivity is a mean over directions, and the single index and the reflectance follow from the mean electronic permittivity. The principal indices are listed lowest first, and the birefringence is their spread.", "Tensors have x along a and y in the plane of a and b, and a Born tensor is that of the atom at its site's listed position, with a row for each direction of the field. An element's sites are numbered in the structure's order.", "The structure's stability wasn't tested in HSE06.", "The values leave out spin–orbit coupling.", "The remaining notes are on the crystal's structure and ground state.", "r²SCAN+rVV10 puts Cu's and Ag's filled d levels too high, so such a compound's gap is typically 0.6 to 1.1 eV too narrow, and can close."], "caution": "Some of these results are doubtful; see the notes after them.", "values": {"electronic_permittivity": 5.81, "refractive_index": 2.41, "principal_refractive_indices": [2.312, 2.396, 2.516], "birefringence": 0.204, "reflectance_below_the_gap": 0.171, "electronic_polarisability_Å3_per_formula_unit": 28.2, "electronic_permittivity_tensor": [[6.02, 0, -0.3], [0, 5.34, 0], [-0.3, 0, 6.05]], "born_charges_e": [{"site": "Ag", "mean": 1.04, "tensor": [[1.29, 0, -0.03], [0, 0.8, 0], [0.07, 0, 1.04]]}, {"site": "Ba", "mean": 2.87, "tensor": [[2.84, 0, 0.39], [0, 3.17, 0], [0.42, 0, 2.61]]}, {"site": "Au", "mean": 0.59, "tensor": [[0.8, 0, -0.06], [0, 0.08, 0], [-0.01, 0, 0.89]]}, {"site": "Ge", "mean": 2.81, "tensor": [[2.66, 0, -0.69], [0, 2.96, 0], [-0.37, 0, 2.8]]}, {"site": "S1", "mean": -1.74, "tensor": [[-1.44, 0.08, 0.2], [0.26, -1.6, 0.2], [-0.15, 0.33, -2.17]]}, {"site": "S2", "mean": -1.92, "tensor": [[-2.36, -0.32, -0.01], [-0.2, -1.9, -0.26], [0.09, -0.12, -1.5]]}]}, "structure": {"cell": {"a": 9.522, "b": 8.074, "c": 6.59, "beta": 130.75}, "sites": [["Ag", "2a", 0, 0, 0], ["Ba", "2b", 0, 0.3073, 0.5], ["Au", "2a", 0, 0.6407, 0], ["Ge", "2b", 0, 0.8124, 0.5], ["S", "4c", 0.1765, 0.6514, 0.8682], ["S", "4c", 0.1816, 0.9718, 0.486]], "relaxed_in": "r²SCAN+rVV10", "starting_structure": "a calculated one from the Open Quantum Materials Database"}, "ground_state": {"method": "r²SCAN+rVV10", "program": "dft", "energy_above_hull_meV_per_atom": 10, "magnetic_order": "none"}, "notes_on_the_results": {"notes": ["Those differ slightly, which adds to the error of any difference between the runs, and can by itself fail a check.", "The field's k-mesh was a little too coarse. So HSE06's response is corrected by two thirds of the change that r²SCAN shows from that mesh to a converged one, since HSE06's electronic permittivity changed by about that share in our tests. Uncorrected, the mean electronic permittivity is 5.71.", "Where the gap without exact exchange is narrow or closed, as it is here, HSE06's electronic permittivity can be far off."]}, "run_times": {"this_property": ["HSE06 single point (8 atoms, 45 k-points): 17 s on 16 vCPUs (AMD EPYC).", "HSE06 DFPT permittivity and Born charges with their ground state (8 atoms, 45 k-points): 18 min on 16 vCPUs (AMD EPYC).", "r²SCAN DFPT permittivity and Born charges with their ground state (8 atoms, 45 k-points): 51 s on 16 vCPUs (AMD EPYC).", "r²SCAN DFPT permittivity and Born charges with their ground state (8 atoms, 5×5×5 k-mesh, further k-points of its own for the field's response): 31 s on 16 vCPUs (AMD EPYC).", "Together these used 5.2 vCPU-hours."]}}